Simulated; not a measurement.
{"formula": "Ba3Bi2MgO9", "space_group": "P-3m1", "property": "Seebeck coefficient against doping and temperature", "of": {"carriers": "holes"}, "method": {"name": "Boltzmann equation at a constant relaxation time, on r²SCAN's bands with spin–orbit coupling", "program": "The DFT code and BoltzTraP2 26.3.1", "known_error": "In our tests on six undoped semimetals at 300 K, it had the wrong sign in four, and missed the measured coefficients by 9 to 177 μV/K. In later tests with the DFT code on ScAs and WSi₂, whose bands overlap by over 1 eV, it had the right signs, and missed their small coefficients by up to 7 μV/K. In our tests on 18 doped crystals with gaps under 1 eV in r²SCAN, it missed 76 measured coefficients by 24 μV/K in the median, and nine in ten by under 100."}, "notes": ["BoltzTraP2 interpolated the bands from 193 k-points that symmetry leaves distinct, and misses further points near the edges by about 1 meV.", "Each mass is that of one parabolic band with as many holes and the same conductivity or Seebeck coefficient. Those are of the holes alone, and count the undoped crystal's own among them.", "The values without an axis are for grains of all orientations side by side.", "While one sign of carrier conducts, the coefficient depends on how the relaxation time changes with energy, and not on its length. The second set of values has scattering in proportion to the density of states, which in doped crystals missed measurements by more, nearly always falling short, and sometimes had the wrong sign. Among undoped semimetals it had the measured sign in CoSi, NbP, NbAs, TaAs and ScAs, but on r²SCAN's bands not in Fe₂VAl.", "Doping only moves the Fermi level in the static crystal's bands, which is crude at 10²¹ per cm³. Phonon drag and polarons are left out, and whether the crystal can be so doped or so heated isn't calculated."], "caution": "Some of these results are doubtful; see the notes after them.", "values": {"net_doping_per_cm3": [1e+18, 1e+19, 1e+20, 1e+21], "seebeck_coefficient_microvolt_per_K": {"300 K": [-23, -8, 107, 142], "600 K": [-40, -34, 25, 169], "900 K": [-49, -47, -18, 151]}, "seebeck_coefficient_with_scattering_by_density_of_states_microvolt_per_K": {"300 K": [-40, -46, -90, -195], "600 K": [-38, -40, -57, -139], "900 K": [-37, -38, -48, -105]}, "seebeck_coefficient_by_axis_microvolt_per_K": {"a": {"300 K": [-19, -4, 118, 148], "600 K": [-37, -31, 36, 180], "900 K": [-48, -45, -11, 164]}, "c": {"300 K": [-28, -17, 83, 127], "600 K": [-45, -42, 1, 141], "900 K": [-53, -52, -33, 113]}}, "conductivity_over_relaxation_time_1e18_per_ohm_m_s": {"300 K": [2.8, 2.7, 2.9, 12], "600 K": [5.9, 5.7, 5.1, 11], "900 K": [9.5, 9.3, 8.3, 11]}, "conductivity_over_relaxation_time_by_axis_1e18_per_ohm_m_s": {"a": {"300 K": [2.7, 2.6, 2.9, 13], "600 K": [5.8, 5.7, 5.2, 12], "900 K": [9.7, 9.5, 8.5, 12]}, "c": {"300 K": [3.0, 2.8, 2.9, 10], "600 K": [5.9, 5.7, 5.0, 8.9], "900 K": [9.1, 9.0, 7.9, 8.9]}}, "undoped_seebeck_coefficient_microvolt_per_K": {"300 K": -24, "600 K": -40, "900 K": -50}, "undoped_seebeck_coefficient_with_scattering_by_density_of_states_microvolt_per_K": {"300 K": -39, "600 K": -37, "900 K": -37}, "undoped_seebeck_coefficient_by_axis_microvolt_per_K": {"a": {"300 K": -21, "600 K": -37, "900 K": -48}, "c": {"300 K": -30, "600 K": -45, "900 K": -53}}, "undoped_conductivity_over_relaxation_time_1e18_per_ohm_m_s": {"300 K": 2.8, "600 K": 5.9, "900 K": 9.5}, "undoped_conductivity_over_relaxation_time_by_axis_1e18_per_ohm_m_s": {"a": {"300 K": 2.8, "600 K": 5.9, "900 K": 9.7}, "c": {"300 K": 3.0, "600 K": 5.9, "900 K": 9.1}}, "undoped_carriers_of_each_sign_per_cm3": {"300 K": 1.7e+19, "600 K": 4.3e+19, "900 K": 8e+19}, "fermi_level_below_the_valence_band_top_eV": {"300 K": [-0.07, -0.06, -0.02, 0.05], "600 K": [-0.16, -0.16, -0.11, 0.01], "900 K": [-0.25, -0.25, -0.2, -0.05]}, "conductivity_mass_in_electron_masses": {"300 K": [2.3, 2.3, 2.3, 2.4], "600 K": [2.8, 2.8, 2.8, 2.9], "900 K": [3.3, 3.3, 3.4, 3.5]}, "seebeck_mass_in_electron_masses": {"300 K": [6.5, 6.6, 6.6, 6.4], "600 K": [5.7, 5.7, 5.7, 5.5], "900 K": [5.3, 5.3, 5.3, 5.3]}, "highest_power_factor_over_relaxation_time_1e10_W_per_m_K2_s": {"300 K": 25, "600 K": 32, "900 K": 25}, "doping_at_that_power_factor_per_cm3": {"300 K": 1e+21, "600 K": 1e+21, "900 K": 1e+21}, "seebeck_coefficient_at_that_power_factor_microvolt_per_K": {"300 K": 142, "600 K": 169, "900 K": 151}, "overlap_of_these_bands_eV": 0.1}, "structure": {"cell": {"a": 5.932, "c": 7.28}, "sites": [["Ba", "1a", 0, 0, 0], ["Ba", "2d", "1/3", "2/3", 0.3409], ["Bi", "2d", "1/3", "2/3", 0.8212], ["Mg", "1b", 0, 0, 0.5], ["O", "3e", 0.5, 0, 0], ["O", "6i", 0.1659, 0.8341, 0.6682]], "relaxed_in": "r²SCAN", "starting_structure": "a calculated one from the Alexandria database"}, "ground_state": {"method": "r²SCAN", "program": "dft", "energy_above_hull_meV_per_atom": 0, "magnetic_order": "none"}, "notes_on_the_results": {"notes": ["The undoped crystal's own electrons and holes change the coefficient by 10 μV/K or more up to 10²¹ per cm³ at 300 K, up to 10²¹ at 600 K and up to 10²¹ at 900 K, and the second set's often at heavier doping and lower temperature too. Those values, of which some even have their sign reversed, hang on the overlap, and on giving electrons and holes the same relaxation time. r²SCAN can close a real gap. HSE06 gives these bands a gap of 0.74 eV.", "The bands have an overlap of 0.10 eV, against an overlap of 0.12 eV without spin–orbit coupling. A narrow gap or an overlap can change much with the method, and these results with it.", "Within 0.3 eV of their top, the valence bands have maxima at A (one valley), at A (one valley, 0.01 eV lower), at A (one valley, 0.03 eV lower), at A (one valley, 0.20 eV lower) and further off at other points. Valleys with a barrier of under 15 meV between them count as one.", "If the real crystal has a gap, even HSE06 may leave it too narrow or closed, since the structure was relaxed without one, which can move the bonds that set it.", "The undoped values hang on the overlap, and the coefficient above all on the assumption that electrons and holes have the same relaxation time.", "The highest power factor is sought among the dopings of 10¹⁷ to 10²¹ per cm³ that give the coefficient the carriers' own sign, and leave the Fermi level within 0.5 eV of the overlap. At 300, 600 and 900 K it is still rising at one of those limits.", "The remaining notes are on the crystal's structure and ground state.", "The ground state's bands, in r²SCAN, touch or overlap only slightly, and that functional can close a real gap."]}, "run_times": {"this_property": ["r²SCAN+SOC single point with band energies, 4 runs (15 atoms, 288 k-points): from 19 s (bands at 31 k-points) to 49 s (bands at 167 k-points) on 16 vCPUs, summing to 1.8 min.", "BoltzTraP2, band interpolation and Boltzmann transport (15 atoms, 15 bands, 193 irreducible k-points): 15 s on 4 vCPUs (AMD EPYC).", "BoltzTraP2, band interpolation and search for valleys (15 atoms, 15 bands, 193 irreducible k-points): 10 s on 4 vCPUs (AMD EPYC).", "Together these used 30 vCPU-minutes."]}}